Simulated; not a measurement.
{"material": "TiAl₃ on Cd₂SeTe(001)", "family": "metallic compounds on III–V and II–VI semiconductors", "design": {"semiconductor": "Cd2SeTe", "face": "(001)", "contact": "TiAl3"}, "name": "TiAl₃ on Cd₂SeTe(001)", "semiconductor": "Cd2SeTe", "semiconductor_face": "(001)", "contact": "TiAl3", "contact_structure": "D0₂₂", "contact_space_group": "I4/mmm", "spin": "none, so any magnetic order is left out", "terminating_element": null, "segregated_element": null, "method": "Periodic cells of alternating semiconductor and contact, each with two interfaces and its own orientation of the contact, which takes the strain. The learned potential PET-MAD chose each cell's endings and arrangement. Our DFT code then relaxed all but the semiconductor's middle in r²SCAN (PAW, 480 eV). A barrier joins r²SCAN's Fermi level to the bulk's HSE06 band edges through the electrostatic potential in that middle, with spin–orbit coupling in the valence edge. It and the interface energy are means of the cell's two interfaces. The interface energy is against the bulk semiconductor and the strained contact, whose strain energy is the learned potential's, at the chemical potentials given, which are in the middle of any range that is left free, and against the pure element for any added atoms. That with no reservoir has each cell at the potentials that favour it least, of those that the two crystals allow with the difference between the two mixed elements held as given. A relaxation has settled once its forces are under 0.12 eV/Å and the next step promises under 0.03 eV, or once they are under 0.35 eV/Å and two steps have gained under 0.03 eV.", "check_against_measurements": {"summary": "This method failed its comparison with measurements on such contacts. Against 47 published barriers of cleanly laid contacts on III–V crystals, nearly all pure metals and two on an antimony-covered face, it was 0.30 eV off (root mean square), and 0.19 eV too low on average. The difference between two contacts on one crystal was 0.22 eV off, which is worse than the 0.17 eV of predicting none, though the difference between two semiconductors under one metal did beat that. These compounds, the ordered alloys and interface energies are unchecked. So these values are this method's, and aren't known to be a real contact's.", "properties": {}}, "notes": ["every interface is clean and at 0 K; the search lets the outer 3 to 4 Å of each crystal mix, which for a reactive metal can take up most or all of the contact, as that may be only 11 Å thick", "the search is short and can miss the lowest arrangement, and the barriers have no image lowering or band bending", "the k-mesh is shifted to leave out the zone's centre, so states at a band's very edge aren't sampled; a negative barrier means that the Fermi level lies in the band, and its size is rough", "VASP supplied the band edges' small steps from the k-mesh to the true extrema, and the spin–orbit shift", "the two mixed elements' chemical potentials differ as the energies of formation of CdSe and CdTe do, or as nearly as the contact allows", "Cd₂SeTe is an ordered crystal, which stands for the alloy with equal parts", "a parent compound's calculated gap is 0.2 to 0.4 eV too narrow, so this crystal's is probably narrower than the real alloy's", "the comparison with measurements above has no II–VI crystal; in a separate one, electron barriers on ZnS, ZnTe and CdTe were nearly 0.4 eV too low"], "caution": "Some of these results are doubtful; see the notes after them.", "electron_barrier_eV": -0.26, "hole_barrier_eV": 1.36, "hse06_band_gap_eV": 1.1, "interface_energy_J_per_m2": 0.78, "interface_energy_with_no_reservoir_J_per_m2": 1.33, "values_are": "means over the cells", "cells_without_a_result": 0, "barrier_standard_error_eV": 0.1, "barrier_standard_error_is": "from the 0.14 eV by which such a contact's cells usually scatter", "chemical_potentials_against_the_elements_eV": {"Cd": -0.55, "Se": -0.95, "Te": -0.55, "Ti": -0.87, "Al": -0.29}, "cells": [{"contact_face": "(001)", "contact_strains_percent": [5.3, 5.3], "area_angstrom2": 81.0, "formula": "Al55Cd28Se17Te17Ti15", "electron_barrier_eV": -0.34, "hole_barrier_eV": 1.44, "interface_energy_J_per_m2": 0.61, "rough_electron_barriers_at_the_semiconductors_upper_and_lower_faces_from_the_field_in_its_middle_eV": [-0.49, -0.19], "k_mesh": [4, 4, 1], "largest_force_eV_per_angstrom": 0.1, "relaxation_settled": true, "thickest_mixed_layer_angstrom": 0.0, "contact_atoms": 70, "contact_atoms_over_3.6_angstrom_from_the_semiconductors": 50, "structure_from_the_learned_potential": {"lattice_angstrom": [[9.0, 0.0, 0.0], [0.0, 9.002, 0.0], [-3.662, 2.673, 39.042]], "species": ["Al", "Al", "Al", "Al", "Al", "Ti", "Ti", "Ti", "Ti", "Ti", "Al", "Al", "Al", "Al", "Al", "Al", "Al", "Al", "Al", "Al", "Te", "Te", "Te", "Te", "Te", "Cd", "Cd", "Cd", "Cd", "Se", "Se", "Se", "Se", "Cd", "Cd", "Cd", "Cd", "Te", "Te", "Te", "Te", "Cd", "Cd", "Cd", "Cd", "Se", "Se", "Se", "Se", "Cd", "Cd", "Cd", "Cd", "Te", "Te", "Te", "Te", "Cd", "Cd", "Cd", "Cd", "Se", "Se", "Se", "Se", "Cd", "Cd", "Cd", "Cd", "Te", "Te", "Te", "Te", "Cd", "Cd", "Cd", "Cd", "Se", "Se", "Se", "Se", "Se", "Al", "Al", "Al", "Al", "Al", "Al", "Al", "Al", "Al", "Al", "Ti", "Ti", "Ti", "Ti", "Ti", "Al", "Al", "Al", "Al", "Al", "Al", "Al", "Al", "Al", "Al", "Al", "Al", "Al", "Al", "Al", "Ti", "Ti", "Ti", "Ti", "Ti", "Al", "Al", "Al", "Al", "Al", "Al", "Al", "Al", "Al", "Al", "Al", "Al", "Al", "Al", "Al"], "cartesian_positions_angstrom": [[0.047, 2.287, -15.607], [7.255, 5.89, -15.589], [1.839, 7.687, -15.589], [5.445, 0.486, -15.572], [3.65, 4.088, -15.57], [4.552, 6.785, -15.364], [0.958, 4.976, -15.361], [2.736, 1.387, -15.36], [6.365, 3.186, -15.359], [8.144, 8.602, -15.356], [4.551, 2.287, -13.54], [8.148, 4.112, -13.535], [0.957, 0.467, -13.53], [1.821, 3.162, -13.512], [6.35, 7.696, -13.523], [2.748, 5.887, -13.519], [0.046, 6.789, -13.517], [3.639, 8.585, -13.515], [7.271, 1.412, -13.502], [5.452, 4.987, -13.511], [3.664, 4.074, -11.578], [5.41, 0.469, -11.574], [1.775, 7.677, -11.511], [7.316, 5.87, -11.506], [0.034, 2.253, -11.313], [8.843, 4.378, -9.253], [0.159, 0.164, -9.23], [4.61, 8.09, -9.059], [4.396, 5.412, -9.027], [6.919, 8.998, -7.853], [6.647, 4.457, -7.803], [2.359, 0.043, -7.801], [2.076, 4.504, -7.855], [6.75, 6.751, -6.324], [6.75, 2.25, -6.324], [2.25, 6.751, -6.324], [2.25, 2.25, -6.324], [0.0, 6.751, -4.631], [0.0, 2.25, -4.631], [4.5, 6.751, -4.631], [4.5, 2.25, -4.631], [0.0, 0.0, -2.94], [0.0, 4.501, -2.94], [4.5, 0.0, -2.94], [4.5, 4.501, -2.94], [6.75, 9.002, -1.47], [6.75, 4.501, -1.47], [2.25, 0.0, -1.47], [2.25, 4.501, -1.47], [6.75, 6.751, 0.0], [6.75, 2.25, 0.0], [2.25, 6.751, 0.0], [2.25, 2.25, 0.0], [0.0, 6.751, 1.693], [0.0, 2.25, 1.693], [4.5, 6.751, 1.693], [4.5, 2.25, 1.693], [0.0, 0.0, 3.384], [0.0, 4.501, 3.384], [4.5, 0.0, 3.384], [4.5, 4.501, 3.384], [6.75, 9.002, 4.854], [6.75, 4.501, 4.854], [2.25, 0.0, 4.854], [2.25, 4.501, 4.854], [6.75, 6.751, 6.324], [6.75, 2.25, 6.324], [2.25, 6.751, 6.324], [2.25, 2.25, 6.324], [0.002, 6.733, 8.029], [-0.002, 2.228, 8.093], [4.499, 6.757, 8.083], [4.497, 2.265, 8.038], [0.518, -0.014, 9.714], [4.979, 0.026, 9.679], [4.023, 4.497, 9.697], [8.527, 4.474, 9.722], [6.255, 4.635, 11.243], [2.772, 8.857, 11.266], [2.024, 3.628, 11.382], [6.955, 0.886, 11.392], [8.991, 6.769, 11.721], [6.316, 3.117, 13.246], [2.658, 1.41, 13.252], [7.19, 5.854, 13.327], [1.777, 7.674, 13.341], [0.91, 4.976, 13.354], [8.064, 8.554, 13.355], [3.586, 4.118, 13.354], [5.388, 0.409, 13.352], [4.481, 6.766, 13.428], [8.986, 2.259, 13.43], [4.491, 2.266, 15.091], [8.098, 4.049, 15.167], [0.885, 0.479, 15.172], [6.28, 7.635, 15.185], [2.697, 5.892, 15.19], [5.411, 4.942, 15.381], [3.568, 8.59, 15.385], [1.806, 3.182, 15.386], [7.169, 1.347, 15.384], [8.986, 6.765, 15.413], [2.682, 1.384, 17.346], [8.079, 8.577, 17.352], [4.487, 6.765, 17.368], [0.895, 4.954, 17.352], [6.293, 3.146, 17.345], [5.373, 0.46, 17.349], [1.797, 7.676, 17.355], [7.179, 5.853, 17.354], [3.602, 4.068, 17.35], [8.987, 2.264, 17.361], [5.392, 4.958, 19.422], [1.793, 3.166, 19.421], [7.185, 1.362, 19.422], [3.589, 8.571, 19.42], [8.992, 6.764, 19.414], [4.486, 2.264, 19.419], [0.885, 0.467, 19.428], [6.287, 7.664, 19.427], [2.687, 5.866, 19.429], [8.089, 4.061, 19.426], [3.584, 4.061, 21.487], [8.985, 2.264, 21.494], [5.386, 0.464, 21.492], [1.79, 7.663, 21.491], [7.194, 5.865, 21.485], [6.286, 3.161, 21.487], [2.688, 1.367, 21.49], [8.092, 8.557, 21.49], [4.491, 6.763, 21.488], [0.887, 4.964, 21.493]]}, "structure_relaxed_in_r2scan": {"lattice_angstrom": [[9.0, 0.0, 0.0], [0.0, 9.002, 0.0], [-3.656, 2.678, 38.95]], "species": ["Al", "Al", "Al", "Al", "Al", "Ti", "Ti", "Ti", "Ti", "Ti", "Al", "Al", "Al", "Al", "Al", "Al", "Al", "Al", "Al", "Al", "Te", "Te", "Te", "Te", "Te", "Cd", "Cd", "Cd", "Cd", "Se", "Se", "Se", "Se", "Cd", "Cd", "Cd", "Cd", "Te", "Te", "Te", "Te", "Cd", "Cd", "Cd", "Cd", "Se", "Se", "Se", "Se", "Cd", "Cd", "Cd", "Cd", "Te", "Te", "Te", "Te", "Cd", "Cd", "Cd", "Cd", "Se", "Se", "Se", "Se", "Cd", "Cd", "Cd", "Cd", "Te", "Te", "Te", "Te", "Cd", "Cd", "Cd", "Cd", "Se", "Se", "Se", "Se", "Se", "Al", "Al", "Al", "Al", "Al", "Al", "Al", "Al", "Al", "Al", "Ti", "Ti", "Ti", "Ti", "Ti", "Al", "Al", "Al", "Al", "Al", "Al", "Al", "Al", "Al", "Al", "Al", "Al", "Al", "Al", "Al", "Ti", "Ti", "Ti", "Ti", "Ti", "Al", "Al", "Al", "Al", "Al", "Al", "Al", "Al", "Al", "Al", "Al", "Al", "Al", "Al", "Al"], "cartesian_positions_angstrom": [[0.045, 2.285, -15.575], [7.251, 5.894, -15.567], [1.84, 7.679, -15.569], [5.442, 0.485, -15.56], [3.647, 4.085, -15.562], [4.545, 6.787, -15.352], [0.945, 4.971, -15.349], [2.733, 1.384, -15.355], [6.355, 3.188, -15.355], [8.145, 8.602, -15.344], [4.545, 2.282, -13.554], [8.118, 4.127, -13.536], [0.973, 0.442, -13.532], [1.836, 3.168, -13.515], [6.342, 7.707, -13.531], [2.746, 5.87, -13.532], [0.044, 6.786, -13.52], [3.652, 8.59, -13.531], [7.253, 1.405, -13.509], [5.435, 4.98, -13.53], [3.662, 4.051, -11.562], [5.41, 0.497, -11.555], [1.785, 7.67, -11.507], [7.298, 5.88, -11.504], [0.033, 2.26, -11.316], [8.84, 4.377, -9.265], [0.168, 0.154, -9.254], [4.622, 8.088, -9.047], [4.388, 5.427, -9.025], [6.935, 9.001, -7.822], [6.66, 4.455, -7.78], [2.352, 0.046, -7.777], [2.071, 4.504, -7.825], [6.75, 6.751, -6.324], [6.75, 2.25, -6.324], [2.25, 6.751, -6.324], [2.25, 2.25, -6.324], [0.0, 6.751, -4.631], [0.0, 2.25, -4.631], [4.5, 6.751, -4.631], [4.5, 2.25, -4.631], [0.0, 0.0, -2.94], [0.0, 4.501, -2.94], [4.5, 0.0, -2.94], [4.5, 4.501, -2.94], [6.75, 9.002, -1.47], [6.75, 4.501, -1.47], [2.25, 0.0, -1.47], [2.25, 4.501, -1.47], [6.75, 6.751, 0.0], [6.75, 2.25, 0.0], [2.25, 6.751, 0.0], [2.25, 2.25, 0.0], [0.0, 6.751, 1.693], [0.0, 2.25, 1.693], [4.5, 6.751, 1.693], [4.5, 2.25, 1.693], [0.0, 0.0, 3.384], [0.0, 4.501, 3.384], [4.5, 0.0, 3.384], [4.5, 4.501, 3.384], [6.75, 9.002, 4.854], [6.75, 4.501, 4.854], [2.25, 0.0, 4.854], [2.25, 4.501, 4.854], [6.75, 6.751, 6.324], [6.75, 2.25, 6.324], [2.25, 6.751, 6.324], [2.25, 2.25, 6.324], [0.001, 6.739, 8.012], [0.0, 2.235, 8.04], [4.5, 6.755, 8.086], [4.499, 2.262, 8.038], [0.441, 0.003, 9.743], [4.95, 0.029, 9.729], [4.056, 4.488, 9.748], [8.585, 4.469, 9.746], [6.305, 4.583, 11.246], [2.72, 8.918, 11.264], [1.987, 3.648, 11.407], [6.993, 0.864, 11.411], [8.995, 6.765, 11.724], [6.295, 3.138, 13.282], [2.682, 1.388, 13.284], [7.188, 5.851, 13.343], [1.786, 7.672, 13.351], [0.909, 4.993, 13.375], [8.07, 8.53, 13.374], [3.577, 4.126, 13.374], [5.404, 0.406, 13.376], [4.487, 6.758, 13.437], [8.988, 2.261, 13.432], [4.488, 2.264, 15.127], [8.09, 4.044, 15.181], [0.888, 0.48, 15.182], [6.295, 7.634, 15.227], [2.678, 5.894, 15.231], [5.404, 4.95, 15.367], [3.574, 8.576, 15.367], [1.81, 3.187, 15.374], [7.168, 1.338, 15.375], [8.987, 6.764, 15.415], [2.684, 1.376, 17.338], [8.087, 8.575, 17.351], [4.487, 6.765, 17.358], [0.89, 4.951, 17.349], [6.29, 3.148, 17.337], [5.385, 0.458, 17.344], [1.799, 7.673, 17.353], [7.177, 5.855, 17.351], [3.589, 4.067, 17.343], [8.99, 2.262, 17.35], [5.387, 4.956, 19.404], [1.788, 3.165, 19.403], [7.186, 1.357, 19.407], [3.588, 8.575, 19.405], [8.989, 6.761, 19.395], [4.488, 2.265, 19.391], [0.888, 0.466, 19.396], [6.287, 7.66, 19.398], [2.689, 5.866, 19.398], [8.087, 4.058, 19.393], [3.587, 4.063, 21.448], [8.989, 2.261, 21.448], [5.386, 0.464, 21.451], [1.789, 7.668, 21.447], [7.193, 5.861, 21.444], [6.288, 3.162, 21.445], [2.685, 1.373, 21.45], [8.093, 8.556, 21.449], [4.489, 6.765, 21.446], [0.888, 4.962, 21.447]]}}, {"contact_face": "(101)", "contact_strains_percent": [-4.0, -5.8], "area_angstrom2": 81.0, "formula": "Al63Cd32Se23Te16Ti20", "electron_barrier_eV": -0.19, "hole_barrier_eV": 1.28, "interface_energy_J_per_m2": 0.96, "k_mesh": [4, 4, 1], "largest_force_eV_per_angstrom": 0.103, "relaxation_settled": true, "thickest_mixed_layer_angstrom": 0.2, "contact_atoms": 83, "contact_atoms_over_3.6_angstrom_from_the_semiconductors": 61, "structure_from_the_learned_potential": {"lattice_angstrom": [[-9.0, 0.0, 0.0], [-4.5, -9.002, 0.0], [0.069, -1.501, 42.71]], "species": ["Al", "Al", "Al", "Al", "Al", "Al", "Al", "Al", "Al", "Al", "Ti", "Ti", "Ti", "Ti", "Ti", "Al", "Se", "Al", "Al", "Se", "Se", "Se", "Se", "Cd", "Cd", "Cd", "Cd", "Te", "Te", "Te", "Te", "Cd", "Cd", "Cd", "Cd", "Se", "Se", "Se", "Se", "Cd", "Cd", "Cd", "Cd", "Te", "Te", "Te", "Te", "Cd", "Cd", "Cd", "Cd", "Se", "Se", "Se", "Se", "Cd", "Cd", "Cd", "Cd", "Te", "Te", "Te", "Te", "Cd", "Cd", "Cd", "Cd", "Se", "Se", "Se", "Se", "Cd", "Cd", "Cd", "Cd", "Te", "Te", "Te", "Te", "Cd", "Cd", "Cd", "Cd", "Se", "Se", "Se", "Se", "Se", "Se", "Al", "Al", "Al", "Al", "Al", "Al", "Al", "Al", "Al", "Al", "Al", "Al", "Al", "Al", "Al", "Ti", "Ti", "Ti", "Ti", "Ti", "Al", "Al", "Al", "Al", "Al", "Al", "Al", "Al", "Al", "Al", "Al", "Al", "Al", "Al", "Al", "Ti", "Ti", "Ti", "Ti", "Ti", "Al", "Al", "Al", "Al", "Al", "Al", "Al", "Al", "Al", "Al", "Al", "Al", "Al", "Al", "Al", "Ti", "Ti", "Ti", "Ti", "Ti", "Al", "Al", "Al", "Al", "Al"], "cartesian_positions_angstrom": [[-7.74, -6.223, -18.163], [-12.292, -8.002, -18.067], [-7.779, -2.587, -17.999], [-3.297, -0.834, -17.976], [-3.279, -4.408, -17.976], [-0.668, -0.746, -17.132], [-9.673, -4.362, -17.158], [-9.705, -8.061, -17.16], [-5.172, -6.285, -17.125], [-5.191, -2.639, -17.05], [-7.134, -7.956, -16.238], [-7.122, -4.552, -16.209], [-11.518, -6.242, -16.15], [-2.515, -2.584, -16.107], [-7.115, -0.684, -16.119], [-8.853, -2.556, -15.436], [-8.949, -6.262, -15.458], [-4.493, -4.491, -15.356], [-4.625, -0.861, -15.269], [-12.433, -7.917, -14.488], [-2.574, -0.358, -14.084], [-2.44, -4.32, -14.11], [-6.311, -4.668, -13.77], [-6.708, -1.883, -13.477], [-6.539, -7.011, -12.539], [-11.198, -6.814, -12.466], [-2.368, -2.362, -12.062], [-8.8, -2.226, -11.16], [-8.889, -6.765, -10.997], [-4.868, -2.204, -11.008], [-4.43, -6.773, -10.752], [-8.984, -4.419, -9.349], [-9.005, -9.03, -9.261], [-8.975, -0.147, -9.234], [-4.561, -4.392, -9.227], [-2.239, -4.474, -7.865], [-6.806, -4.496, -7.793], [-6.735, -0.007, -7.782], [-2.25, -0.018, -7.825], [-11.251, -6.751, -6.324], [-6.75, -6.751, -6.324], [-6.75, -2.25, -6.324], [-2.25, -2.25, -6.324], [-9.0, -6.751, -4.631], [-4.5, -6.751, -4.631], [-4.5, -2.25, -4.631], [-9.0, -2.25, -4.631], [-9.0, -4.501, -2.94], [-4.5, -4.501, -2.94], [-4.5, 0.0, -2.94], [0.0, 0.0, -2.94], [-2.25, -4.501, -1.47], [-6.75, -4.501, -1.47], [-6.75, 0.0, -1.47], [-2.25, 0.0, -1.47], [-11.251, -6.751, 0.0], [-6.75, -6.751, 0.0], [-6.75, -2.25, 0.0], [-2.25, -2.25, 0.0], [-9.0, -6.751, 1.693], [-4.5, -6.751, 1.693], [-4.5, -2.25, 1.693], [-9.0, -2.25, 1.693], [-9.0, -4.501, 3.384], [-4.5, -4.501, 3.384], [-4.5, 0.0, 3.384], [0.0, 0.0, 3.384], [-2.25, -4.501, 4.854], [-6.75, -4.501, 4.854], [-6.75, 0.0, 4.854], [-2.25, 0.0, 4.854], [-11.251, -6.751, 6.324], [-6.75, -6.751, 6.324], [-6.75, -2.25, 6.324], [-2.25, -2.25, 6.324], [-9.0, -6.669, 8.064], [-4.501, -6.868, 8.064], [-4.506, -2.266, 8.029], [-9.0, -2.267, 8.024], [-9.109, -8.958, 9.684], [-4.625, -4.587, 9.686], [-8.961, -4.468, 9.873], [-4.461, -9.081, 9.877], [-2.407, -0.263, 11.315], [-2.413, -4.356, 11.319], [-11.178, -7.922, 11.286], [-6.69, -5.697, 11.301], [-8.608, -2.295, 11.679], [-5.247, -2.312, 11.634], [-1.768, -2.312, 12.778], [-6.007, -7.595, 12.936], [-10.507, -6.023, 12.938], [-6.042, -0.491, 13.032], [-6.035, -4.129, 13.034], [-8.028, -5.92, 13.832], [-12.531, -7.706, 13.839], [-3.445, -0.396, 13.877], [-3.444, -4.231, 13.877], [-7.89, -2.319, 13.97], [-9.677, -7.741, 14.884], [-5.178, -5.884, 14.89], [-0.709, -0.487, 14.859], [-9.708, -4.139, 14.861], [-5.151, -2.313, 14.906], [-2.518, -2.31, 15.54], [-7.017, -7.669, 15.668], [-11.518, -5.952, 15.671], [-7.024, -0.506, 15.653], [-7.023, -4.116, 15.658], [-4.364, -0.507, 16.61], [-8.888, -2.31, 16.583], [-4.363, -4.116, 16.613], [-8.886, -5.91, 16.599], [-4.386, -7.717, 16.597], [-6.263, -2.31, 17.484], [-10.767, -4.1, 17.462], [-6.267, -5.9, 17.496], [-10.767, -7.727, 17.496], [-1.768, -0.523, 17.463], [-3.644, -2.311, 18.405], [-8.151, -4.102, 18.395], [-3.641, -5.918, 18.402], [-8.142, -7.712, 18.401], [-8.15, -0.52, 18.399], [-10.014, -2.31, 19.292], [-5.505, -4.107, 19.296], [-10.011, -5.91, 19.288], [-5.512, -7.713, 19.293], [-5.505, -0.515, 19.298], [-2.875, -0.511, 20.182], [-7.372, -2.312, 20.183], [-2.87, -4.115, 20.175], [-7.377, -5.91, 20.175], [-11.872, -7.712, 20.186], [-4.744, -2.321, 21.096], [-9.246, -4.114, 21.081], [-4.739, -5.904, 21.088], [-9.245, -7.715, 21.094], [-9.244, -0.51, 21.084], [-2.134, -2.32, 21.986], [-6.628, -4.125, 21.991], [-11.126, -5.902, 22.005], [-6.627, -7.706, 21.982], [-6.625, -0.514, 22.0], [-8.487, -2.316, 22.864], [-3.987, -4.116, 22.916], [-8.497, -5.896, 22.895], [-3.99, -7.694, 22.888], [-4.0, -0.539, 22.91], [-1.345, -0.537, 23.748], [-5.864, -2.348, 23.771], [-10.348, -4.073, 23.781], [-5.843, -5.901, 23.8], [-10.355, -7.704, 23.758]]}, "structure_relaxed_in_r2scan": {"lattice_angstrom": [[-9.0, 0.0, 0.0], [-4.5, -9.002, 0.0], [0.082, -1.493, 42.74]], "species": ["Al", "Al", "Al", "Al", "Al", "Al", "Al", "Al", "Al", "Al", "Ti", "Ti", "Ti", "Ti", "Ti", "Al", "Se", "Al", "Al", "Se", "Se", "Se", "Se", "Cd", "Cd", "Cd", "Cd", "Te", "Te", "Te", "Te", "Cd", "Cd", "Cd", "Cd", "Se", "Se", "Se", "Se", "Cd", "Cd", "Cd", "Cd", "Te", "Te", "Te", "Te", "Cd", "Cd", "Cd", "Cd", "Se", "Se", "Se", "Se", "Cd", "Cd", "Cd", "Cd", "Te", "Te", "Te", "Te", "Cd", "Cd", "Cd", "Cd", "Se", "Se", "Se", "Se", "Cd", "Cd", "Cd", "Cd", "Te", "Te", "Te", "Te", "Cd", "Cd", "Cd", "Cd", "Se", "Se", "Se", "Se", "Se", "Se", "Al", "Al", "Al", "Al", "Al", "Al", "Al", "Al", "Al", "Al", "Al", "Al", "Al", "Al", "Al", "Ti", "Ti", "Ti", "Ti", "Ti", "Al", "Al", "Al", "Al", "Al", "Al", "Al", "Al", "Al", "Al", "Al", "Al", "Al", "Al", "Al", "Ti", "Ti", "Ti", "Ti", "Ti", "Al", "Al", "Al", "Al", "Al", "Al", "Al", "Al", "Al", "Al", "Al", "Al", "Al", "Al", "Al", "Ti", "Ti", "Ti", "Ti", "Ti", "Al", "Al", "Al", "Al", "Al"], "cartesian_positions_angstrom": [[-7.71, -6.22, -18.16], [-12.297, -7.993, -18.08], [-7.767, -2.585, -17.993], [-3.298, -0.846, -17.976], [-3.27, -4.435, -17.969], [-0.665, -0.747, -17.162], [-9.654, -4.35, -17.168], [-9.696, -8.049, -17.188], [-5.177, -6.318, -17.146], [-5.17, -2.652, -17.068], [-7.125, -7.982, -16.235], [-7.123, -4.502, -16.2], [-11.531, -6.291, -16.108], [-2.519, -2.617, -16.081], [-7.132, -0.652, -16.129], [-8.867, -2.507, -15.446], [-8.924, -6.252, -15.482], [-4.504, -4.564, -15.352], [-4.618, -0.815, -15.314], [-12.44, -7.911, -14.399], [-2.564, -0.365, -14.071], [-2.454, -4.29, -14.085], [-6.298, -4.666, -13.74], [-6.722, -1.88, -13.57], [-6.48, -7.047, -12.597], [-11.178, -6.846, -12.426], [-2.378, -2.362, -12.044], [-8.795, -2.23, -11.139], [-8.848, -6.761, -10.981], [-4.885, -2.205, -10.98], [-4.428, -6.768, -10.709], [-8.989, -4.418, -9.344], [-8.998, -9.029, -9.26], [-8.976, -0.149, -9.226], [-4.563, -4.385, -9.21], [-2.236, -4.479, -7.838], [-6.811, -4.496, -7.765], [-6.731, -0.005, -7.759], [-2.248, -0.017, -7.797], [-11.251, -6.751, -6.324], [-6.75, -6.751, -6.324], [-6.75, -2.25, -6.324], [-2.25, -2.25, -6.324], [-9.0, -6.751, -4.631], [-4.5, -6.751, -4.631], [-4.5, -2.25, -4.631], [-9.0, -2.25, -4.631], [-9.0, -4.501, -2.94], [-4.5, -4.501, -2.94], [-4.5, 0.0, -2.94], [0.0, 0.0, -2.94], [-2.25, -4.501, -1.47], [-6.75, -4.501, -1.47], [-6.75, 0.0, -1.47], [-2.25, 0.0, -1.47], [-11.251, -6.751, 0.0], [-6.75, -6.751, 0.0], [-6.75, -2.25, 0.0], [-2.25, -2.25, 0.0], [-9.0, -6.751, 1.693], [-4.5, -6.751, 1.693], [-4.5, -2.25, 1.693], [-9.0, -2.25, 1.693], [-9.0, -4.501, 3.384], [-4.5, -4.501, 3.384], [-4.5, 0.0, 3.384], [0.0, 0.0, 3.384], [-2.25, -4.501, 4.854], [-6.75, -4.501, 4.854], [-6.75, 0.0, 4.854], [-2.25, 0.0, 4.854], [-11.251, -6.751, 6.324], [-6.75, -6.751, 6.324], [-6.75, -2.25, 6.324], [-2.25, -2.25, 6.324], [-8.999, -6.673, 8.054], [-4.5, -6.866, 8.057], [-4.502, -2.27, 7.985], [-8.989, -2.268, 8.008], [-9.125, -8.98, 9.693], [-4.632, -4.568, 9.704], [-8.94, -4.46, 9.908], [-4.445, -9.094, 9.912], [-2.421, -0.254, 11.29], [-2.409, -4.356, 11.29], [-11.175, -7.905, 11.302], [-6.689, -5.708, 11.305], [-8.66, -2.294, 11.698], [-5.339, -2.309, 11.556], [-1.839, -2.312, 12.75], [-5.98, -7.597, 12.933], [-10.481, -6.017, 12.938], [-5.983, -0.489, 13.028], [-5.978, -4.127, 13.028], [-8.011, -5.906, 13.782], [-12.523, -7.708, 13.783], [-3.452, -0.34, 13.832], [-3.457, -4.275, 13.84], [-7.86, -2.311, 13.939], [-9.676, -7.725, 14.882], [-5.182, -5.891, 14.884], [-0.719, -0.477, 14.834], [-9.714, -4.142, 14.832], [-5.158, -2.306, 14.901], [-2.532, -2.311, 15.511], [-7.028, -7.661, 15.67], [-11.53, -5.963, 15.672], [-7.042, -0.505, 15.661], [-7.038, -4.114, 15.657], [-4.382, -0.504, 16.598], [-8.91, -2.308, 16.558], [-4.382, -4.113, 16.599], [-8.902, -5.899, 16.589], [-4.404, -7.72, 16.59], [-6.27, -2.307, 17.483], [-10.779, -4.092, 17.455], [-6.279, -5.896, 17.499], [-10.781, -7.726, 17.501], [-1.78, -0.528, 17.454], [-3.643, -2.304, 18.408], [-8.148, -4.092, 18.392], [-3.639, -5.906, 18.394], [-8.14, -7.706, 18.401], [-8.152, -0.519, 18.395], [-10.016, -2.309, 19.3], [-5.506, -4.103, 19.296], [-10.012, -5.903, 19.289], [-5.514, -7.714, 19.288], [-5.506, -0.515, 19.306], [-2.874, -0.51, 20.2], [-7.375, -2.314, 20.194], [-2.871, -4.117, 20.184], [-7.376, -5.91, 20.185], [-11.873, -7.715, 20.192], [-4.744, -2.319, 21.11], [-9.248, -4.11, 21.099], [-4.737, -5.902, 21.096], [-9.245, -7.709, 21.114], [-9.248, -0.508, 21.096], [-2.124, -2.317, 21.987], [-6.617, -4.118, 21.999], [-11.118, -5.896, 22.008], [-6.619, -7.7, 21.988], [-6.62, -0.507, 22.004], [-8.48, -2.31, 22.888], [-3.976, -4.124, 22.93], [-8.483, -5.897, 22.926], [-3.992, -7.693, 22.899], [-3.991, -0.536, 22.937], [-1.337, -0.541, 23.762], [-5.856, -2.348, 23.785], [-10.345, -4.074, 23.792], [-5.83, -5.895, 23.816], [-10.348, -7.7, 23.768]]}}], "notes_on_the_results": {"notes": ["in cells 1 and 2 the two interfaces together are rich in the semiconductor's anions, as the search could choose among a face's endings and add atoms; a real contact with fewer to draw on could have another barrier", "at electron barriers under 0.14 eV the Fermi level is inside r²SCAN's own conduction band, whose electrons may hold the barrier up", "the search could add or remove atoms at the chemical potentials given, as if from a reservoir, and the interface energy includes what that gained; had the two crystals been their only source, with pure elements left over or the alloy's proportions shifted, the same cells would give 1.33 J/m², or less if those elements reacted in turn", "along (001) this ordered alloy is a stack of pure planes, and the search tried only three of each face's four endings, so which parent compound's layer meets the contact, and a surplus of up to a plane, may come from that limit or from only a slight preference"]}, "run_times": ["structure search with the learned potential PET-MAD, 2 runs (132 to 154 atoms): 528 to 587 s each on 16 vCPUs (AMD EPYC).", "r²SCAN relaxation in our DFT code, 2 runs (132 to 154 atoms): 129 to 371 s each on 16 vCPUs (AMD EPYC, Intel Xeon).", "r²SCAN single point in our DFT code (132 atoms): 810 s on 16 vCPUs (AMD EPYC).", "r²SCAN single point in our DFT code (154 atoms): 247 s on 60 vCPUs (AMD EPYC)."]}